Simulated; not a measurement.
{"formula": "CaPt3AuB", "space_group": "P6/mmm", "property": "relaxed structure and formation energy", "method": {"name": "r²SCAN", "program": "our DFT code", "known_error": "On alloys and other crystals with few anions or none in our tests, it missed measured formation enthalpies by 0.05 eV per atom and volumes by 1.5% on average. Its competing phases and elements may have used any of our builds. Put on one zero, their energies agreed within 0.13 meV per atom in nine of ten, but about one magnetic run in fifty ended in another state."}, "notes": ["A learned potential took the relaxation's first steps, and DFT finished it. No distortion of lower symmetry was looked for, except any that an order of spins or orbitals brings, so the crystal may be unstable against one.", "The values with spin–orbit coupling rest on a further run, with no atom moved. All the others leave it out. In our tests on six compounds, our DFT code and VASP differed by 0.01 eV per atom on average in the coupling's effect on the formation energy.", "The hull is built from a list of measured and predicted phases of these elements, in the same method. Most of those were relaxed by a learned potential and then loosely by DFT, which in a few left the potential's cell as it was.", "In our tests the cohesive energies of 22 transition metals missed by 0.4 eV per atom on average, and a compound carries its elements' errors in proportion.", "The states at the Fermi level are averaged over about 0.1 eV.", "A label such as Ca1 counts that element's sites, in the structure's order.", "Our list of phases has no other structure of this formula, so none was compared."], "structure": {"cell": {"a": 5.519, "c": 7.57}, "sites": [["Ca", "1a", 0, 0, 0], ["Ca", "1b", 0, 0, 0.5], ["Pt", "6i", 0.5, 0, 0.306], ["Au", "2c", "1/3", "2/3", 0], ["B", "2d", "1/3", "2/3", 0.5]], "relaxed_in": "r²SCAN", "before_relaxation": {"source": "a calculated one, made by putting other elements into a structure from the Materials Project or the Crystallography Open Database and relaxing it with the learned potential PET-OMat", "space_group": "P6/mmm", "cell": {"a": 5.551, "c": 7.631}, "sites": [["Ca", "1a", 0, 0, 0], ["Ca", "1b", 0, 0, 0.5], ["Pt", "6i", 0.5, 0, 0.3065], ["Au", "2c", "1/3", "2/3", 0], ["B", "2d", "1/3", "2/3", 0.5]]}}, "values": {"formation_energy_eV_per_atom": -0.75, "energy_above_hull_meV_per_atom": 0, "cohesive_energy_eV_per_atom": 5.54, "band_gap_eV": 0.0, "states_at_fermi_level_per_eV_per_atom": 0.25, "unenhanced_sommerfeld_coefficient_mJ_per_K2_per_mol_of_atoms": 0.58, "density_g_per_cm3": 13.85, "volume_Å3_per_atom": 16.64, "magnetic_order": "none", "formation_energy_with_spin_orbit_eV_per_atom": -0.724, "band_gap_with_spin_orbit_eV": 0.0, "states_at_fermi_level_with_spin_orbit_per_eV_per_atom": 0.26, "dimensions_of_bonding": 3, "is_polar": false, "nearest_neighbours_Å": {"Pt–B": 2.17, "Pt–Au": 2.81, "Ca–Pt": 3.13, "Ca–Au": 3.19}, "neighbours": {"Ca1": "6 Au at 3.19 Å, 12 Pt at 3.60 Å and 2 Ca at 3.78 Å", "Ca2": "12 Pt at 3.13 Å, 6 B at 3.19 Å and 2 Ca at 3.78 Å", "Pt": "2 B at 2.17 Å (95° apart), 5 Pt (4 at 2.76 and 1 at 2.94 Å), 2 Au at 2.81 Å and 4 Ca (2 at 3.13 and 2 at 3.60 Å)", "Au": "6 Pt at 2.81 Å, 3 Au at 3.19 Å and 3 Ca at 3.19 Å", "B": "6 Pt at 2.17 Å and 3 Ca at 3.19 Å"}, "lowest_mixture_of_other_formulas": [{"formula": "CaPt6B2", "space_group": "P6/mmm", "share_of_atoms": 0.333, "formation_energy_eV_per_atom": -0.641, "structure_is_by_analogy": true}, {"formula": "Ca3Pt7B2", "space_group": "R-3m", "share_of_atoms": 0.333, "formation_energy_eV_per_atom": -0.917, "structure_is_by_analogy": true}, {"formula": "CaAu6", "space_group": "C2/c", "share_of_atoms": 0.194, "formation_energy_eV_per_atom": -0.388, "structure_is_from": "OQMD"}, {"formula": "Ca2Pt9B4", "space_group": "P-6m2", "share_of_atoms": 0.139, "formation_energy_eV_per_atom": -0.67, "structure_is_from": "our own calculations"}], "energy_above_that_mixture_meV_per_atom": -62}, "notes_on_the_results": {"notes": ["The formation energy is relative to fcc Ca, fcc Pt, fcc Au and α-rhombohedral B.", "No lower state came from starting with parallel spins.", "Its electrons could fill whole bands, but these overlap the next by at least 1.97 eV."]}, "run_times": {"relaxation_and_ground_state": ["The learned potential PET-MAD, first guess at the structure, which DFT may not use (12 atoms): 11 s on 4 vCPUs (AMD EPYC).", "Our DFT code, r²SCAN single point, 5 runs (12 atoms): from 10 s (245 k-points, light settings) to 21 s (567 k-points) on 4 vCPUs (AMD EPYC), summing to 77 s.", "Our DFT code, r²SCAN relaxation (12 atoms, 245 k-points, 4 steps): 11 s on 16 vCPUs (AMD EPYC).", "Our DFT code, r²SCAN single point with band energies (12 atoms, 294 k-points, bands at 109 k-points): 12 s on 16 vCPUs (AMD EPYC).", "Our DFT code, r²SCAN single point with density of states (12 atoms, 108 k-points, 864-point k-mesh for the density of states): 24 s on 4 vCPUs (AMD EPYC).", "Our DFT code, r²SCAN+SOC single point with density of states (12 atoms, 108 k-points, 864-point k-mesh for the density of states): 26 s on 16 vCPUs (AMD EPYC).", "Together these used 21 vCPU-minutes."]}}